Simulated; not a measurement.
{"solid": "Co2Al9", "about": "A crystal that was tested as a rival to conductors in their atomic layer deposition. It may be unstable, or no solid at these temperatures. It was relaxed from a database's structure, with no shaking. No other forms were searched, so this needn't be the lowest or the usual one.", "method": "Plane-wave PAW DFT, with no Hubbard U or spin–orbit coupling. rev-vdW-DF2 made the structures, and the other functionals are single points on those. Each energy had a search for lower electronic states, and is extrapolated to no smearing. optB88-vdW is close kin to rev-vdW-DF2, so their agreement shows little, and RPBE has no dispersion, which leaves layered and molecular crystals strained or unbound. Every functional's thermal terms come from rev-vdW-DF2's harmonic phonons (by phonopy), at a fixed volume, with no electronic, magnetic or configurational entropy. Melting, sublimation and other changes of phase are ignored.", "lab_check": "Against 26 measured enthalpies of formation of silicides and aluminides, the mean absolute error was 0.032 eV an atom (5.9% of the mean size) in rev-vdW-DF2, 0.046 (8.6%) in r²SCAN+rVV10, 0.049 (9.1%) in optB88-vdW and 0.026 (4.8%) in RPBE. In rev-vdW-DF2, 226 differences between them of over 0.1 eV an atom (0.29 on average) were 15% off, and 100% had the right sign. So rev-vdW-DF2 met our pass mark (0.07 eV an atom and 15%, with differences under 50% off and 85% right in sign). Other solids weren't checked.", "formation_in_eV_an_atom": {"from": "solid Co and solid Al", "static_energy": {"rev-vdW-DF2": -0.336, "r²SCAN+rVV10": -0.283, "optB88-vdW": -0.352, "RPBE": -0.311}, "agreement_on_that": "The methods agree on the sign, and range over 0.07 eV an atom, or 22% of their mean.", "enthalpy_at_298_K": {"rev-vdW-DF2": -0.333, "r²SCAN+rVV10": -0.281, "optB88-vdW": -0.349, "RPBE": -0.308}, "free_energy_at_200_°C": {"rev-vdW-DF2": -0.317, "r²SCAN+rVV10": -0.264, "optB88-vdW": -0.333, "RPBE": -0.292}, "free_energy_at_300_°C": {"rev-vdW-DF2": -0.313, "r²SCAN+rVV10": -0.261, "optB88-vdW": -0.329, "RPBE": -0.288}, "free_energy_at_400_°C": {"rev-vdW-DF2": -0.31, "r²SCAN+rVV10": -0.257, "optB88-vdW": -0.325, "RPBE": -0.284}}, "in_rev-vdW-DF2": {"space_group": "P2_1/c (14)", "volume_in_Å³_an_atom": 15.0, "shortest_distances_in_Å": {"Al–Al": 2.693, "Al–Co": 2.373}, "structure": {"cell": {"a_Å": 6.189, "b_Å": 6.27, "c_Å": 8.533, "alpha": 90.0, "beta": 94.819, "gamma": 90.0}, "fractional_positions": "Al 0.5000 0.0000 0.5000; Al 0.5000 0.5000 0.0000; Al 0.0946 0.0322 0.2314; Al 0.9054 0.5322 0.2686; Al 0.9054 0.9678 0.7686; Al 0.0946 0.4678 0.7314; Al 0.4123 0.7097 0.2710; Al 0.5877 0.2097 0.2290; Al 0.5877 0.2903 0.7290; Al 0.4123 0.7903 0.7710; Al 0.1095 0.8089 0.5028; Al 0.8905 0.3089 0.9972; Al 0.8905 0.1911 0.4972; Al 0.1095 0.6911 0.0028; Al 0.2846 0.3852 0.4555; Al 0.7154 0.8852 0.0445; Al 0.7154 0.6148 0.5445; Al 0.2846 0.1148 0.9555; Co 0.2364 0.3809 0.1666; Co 0.7636 0.8809 0.3334; Co 0.7636 0.6191 0.8334; Co 0.2364 0.1191 0.6666"}, "phonons": {"atoms_in_the_supercell": 44, "highest_in_cm⁻¹_with_no_LO–TO_splitting": 432, "zero_point_energy_in_eV_an_atom": 0.045, "entropy_at_298_K_in_J/K_a_mole_of_formula_units": 270.3}}, "run_times": ["rev-vdW-DF2 relaxation of a crystal (22 atoms): 21 s on 16 vCPUs (AMD EPYC).", "rev-vdW-DF2 single point, with a search for lower electronic states (22 atoms): 32 s on 16 vCPUs (AMD EPYC).", "r²SCAN+rVV10 single point, with a search for lower electronic states (22 atoms): 45 s on 16 vCPUs (AMD EPYC).", "optB88-vdW single point, with a search for lower electronic states (22 atoms): 31 s on 16 vCPUs (AMD EPYC).", "RPBE single point, with a search for lower electronic states (22 atoms): 23 s on 16 vCPUs (AMD EPYC).", "rev-vdW-DF2 forces for phonopy's finite displacements, in the DFT code (44 atoms): 167 s on 16 vCPUs (AMD EPYC)."]}